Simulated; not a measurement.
{"formula": "CuSO4·5H2O", "space_group": "P-1", "property": "relaxed structure and ground state", "method": {"name": "PBEsol", "program": "dft", "in_general": "The crystal is relaxed with density functional theory in a plane-wave PAW code, using PBEsol, a GGA functional, with spin. DFT starts from a learned potential's guess (PET-MAD or PET-OMat) where that lies near the starting structure, and from the starting structure too where the guess goes far. A few collinear magnetic orders are tried wherever a moment survives, and the relaxation keeps the starting symmetry unless such an order lowers it. All this is at 0 K, for perfectly ordered crystals, without zero-point energy, spin–orbit coupling, a Hubbard U or long-range dispersion forces."}, "values": {"volume_Å3_per_atom": 8.57, "density_g_per_cm3": 2.3, "formation_energy_eV_per_atom": -1.132, "band_gap_eV": 0.8, "least_direct_gap_eV": 1.05, "magnetic_order": "ferromagnetic", "net_spin_moment_μB_per_formula_unit": 1.0, "largest_atomic_spin_moment_μB": 0.68}, "structure": {"cell": {"a": 5.899, "b": 5.96, "c": 10.944, "alpha": 77.89, "beta": 82.21, "gamma": 73.64}, "sites": [["Cu", "1a", 0, 0, 0], ["Cu", "1g", 0, 0.5, 0.5], ["H", "2i", 0.0499, 0.2202, 0.7034], ["H", "2i", 0.1345, 0.3007, 0.0914], ["H", "2i", 0.1512, 0.65, 0.8787], ["H", "2i", 0.2468, 0.7809, 0.5018], ["H", "2i", 0.2439, 0.6131, 0.6394], ["H", "2i", 0.325, 0.869, 0.3076], ["H", "2i", 0.3143, 0.1842, 0.6286], ["H", "2i", 0.3571, 0.0796, 0.368], ["H", "2i", 0.3214, 0.2022, 0.8682], ["H", "2i", 0.4186, 0.9084, 0.8839], ["S", "2i", 0.3946, 0.4863, 0.2192], ["O", "2i", 0.0121, 0.7279, 0.9325], ["O", "2i", 0.1475, 0.6957, 0.5678], ["O", "2i", 0.1387, 0.2182, 0.6198], ["O", "2i", 0.228, 0.7273, 0.1956], ["O", "2i", 0.2772, 0.0481, 0.8899], ["O", "2i", 0.3464, 0.3642, 0.3488], ["O", "2i", 0.3781, 0.3411, 0.1265], ["O", "2i", 0.3939, 0.9016, 0.3777], ["O", "2i", 0.3563, 0.4844, 0.795]], "relaxed_in": "PBEsol", "starting_structure": "a calculated one from the Materials Project", "before_relaxation": {"space_group": "P-1", "cell": {"a": 5.971, "b": 6.057, "c": 10.837, "alpha": 77.61, "beta": 82.36, "gamma": 72.98}, "sites": [["Cu", "1a", 0, 0, 0], ["Cu", "1g", 0, 0.5, 0.5], ["H", "2i", 0.0646, 0.2029, 0.7028], ["H", "2i", 0.1204, 0.3038, 0.0991], ["H", "2i", 0.1644, 0.6391, 0.8808], ["H", "2i", 0.2358, 0.7827, 0.5094], ["H", "2i", 0.2543, 0.6005, 0.6419], ["H", "2i", 0.3062, 0.9056, 0.3048], ["H", "2i", 0.3226, 0.1673, 0.6273], ["H", "2i", 0.3368, 0.1042, 0.3695], ["H", "2i", 0.3431, 0.1832, 0.8766], ["H", "2i", 0.4307, 0.8949, 0.8927], ["S", "2i", 0.3771, 0.5081, 0.215], ["O", "2i", 0.0192, 0.7419, 0.9169], ["O", "2i", 0.1484, 0.6884, 0.5745], ["O", "2i", 0.1497, 0.2063, 0.6179], ["O", "2i", 0.2046, 0.7436, 0.1898], ["O", "2i", 0.2965, 0.0344, 0.9039], ["O", "2i", 0.3361, 0.3913, 0.3482], ["O", "2i", 0.3619, 0.3593, 0.1246], ["O", "2i", 0.3739, 0.93, 0.3772], ["O", "2i", 0.3785, 0.4588, 0.8023]]}}, "measured": ["Measured at an unlisted temperature: a = 5.986 Å, b = 6.141 Å, c = 10.736 Å, α = 77.33°, β = 82.27° and γ = 72.57° (Bacon and Titterton, Zeitschrift für Kristallographie, 1975; COD 9008253). The relaxed volume is 1.8% smaller. In the measured cell, the relaxed fractional coordinates put every atom within 0.26 Å of its measured place."], "notes_on_the_results": {"notes": ["Relaxed CuSO₄·5H₂O: space group P-1, 42 atoms in the primitive cell, 8.57 Å³ per atom, 2.30 g/cm³", "Neighbours: Cu1 has 6 O (2 at 1.90, 2 at 1.95 and 2 at 2.67 Å) [CuO₄ square]. Cu2 has 6 O (2 at 1.94, 2 at 1.95 and 2 at 2.51 Å). H1, H5, H6 and H9 have 1 O at 0.99 to 1.00 Å, and face 1 O at 1.76 to 1.85 Å (O–H···O 152 to 166°). H2, H3, H4, H7, H8 and H10 have 1 O at 1.00 to 1.01 Å, and face 1 O at 1.63 to 1.65 Å (O–H···O 169 to 178°). S has 4 O (1 at 1.48, 2 at 1.49 and 1 at 1.51 Å). O1, O2, O3 and O5 have 2 H at 0.99 to 1.01 Å (108 to 112° apart) and 1 Cu at 1.90 to 1.95 Å. O4 and O6 have 1 S at 1.48 to 1.49 Å and 1 Cu at 2.51 to 2.67 Å (S–O–Cu 127 to 135°). O7 and O9 have 1 S at 1.49 to 1.51 Å. O8 has 2 H at 0.99 and 1.01 Å (107° apart).", "The strongest bonds, judged by their lengths, form separate CuH₈S₂O₁₂, CuO₄H₈ and H₂O groups, and the shortest contact between those is H–O at 1.63 Å. Between atoms other than H it is O–O at 2.63 Å.", "DFT ends in this structure both from the starting structure and from a learned potential's guess.", "Formation energy: −1.132 eV per atom, from fcc Cu (space group Fm-3m), H₂ molecules, orthorhombic S₈ (space group Fddd) and O₂ molecules.", "Magnetism: undecided, since the lowest states are too close to rank with confidence. One has opposed spins and no net moment, and the results here are for another, which is ferromagnetic, with a net moment of 1.00 μB per formula unit (μ₀M = 0.065 T). The moments within atomic spheres, whose radii are about 0.4 of each atom's shortest bond and so grow with it, are Cu1 0.68, Cu2 0.66, O1 0.03, O2 0.03, O3 0.03, O5 0.03 μB.", "No state is clearly lower than this one, of those found from 13 collinear starts. On the structure relaxed from parallel spins, rougher runs with fewer k-points give the states these energies in meV per Cu, by the share of pairs that are opposed: none of Cu1–Cu2 at 5.66 Å, all of Cu1–Cu1 at 5.90 Å and all at 5.96 Å, −0.8; half of Cu1–Cu2 at 5.66 Å, all of Cu1–Cu1 at 5.90 Å and all at 5.96 Å, −0.7; all of Cu1–Cu2 at 5.66 Å, all of Cu1–Cu1 at 5.90 Å and all at 5.96 Å, −0.7; parallel, 0. With the full k-points, and relaxed only where that promised a gain, the best other state lies 0.8 meV per Cu lower. That is within these runs' error, and here parallel spins are shown. The gap depends on the order: in PBEsol and on the same k-points, the other state, with opposed spins and no net moment, has a gap that is 0.13 eV wider. The list leaves out further states, from −0.7 up.", "Band gap (PBEsol): 0.80 eV, from the top of the valence bands at Γ in the majority spin to the bottom of the conduction bands at the zone-boundary point k = (0.5, 0, 0.5) in the other. The least direct gap within one spin is 1.05 eV, at the zone-boundary point k = (0.5, 0, 0). Here k is in the reciprocal axes of the conventional cell."]}, "run_times": {"this_calculation": ["The learned potential PET-MAD, first guess at the structure, which DFT may not use (42 atoms): 33 s on 4 vCPUs (AMD EPYC).", "PBEsol single point, 21 runs: from 5 s (42 atoms, 32 k-points, spin-polarised) to 23 s (84 atoms, 20 k-points, spin-polarised, light settings) on 16 vCPUs, summing to 4.2 min.", "PBEsol relaxation, 6 runs (spin-polarised): from 14 s (42 atoms, 32 k-points, 6 steps) to 2.0 min (84 atoms, 72 k-points, 2 steps) on 16 vCPUs, summing to 4.2 min.", "PBEsol single point with band energies, 2 runs (42 atoms, 144 k-points, spin-polarised): 64 s (bands at 191 k-points) and 97 s (bands at 59 k-points) on 16 vCPUs.", "Together these used 3.0 vCPU-hours."]}}